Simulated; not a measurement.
{"material": "amorphous Ta₀.₈Zr₀.₂O₂.₄ on Ga₂AsP", "family": "amorphous insulators on silicon, germanium and other cubic channels", "design": {"channel": "Ga2AsP", "host": "Ta", "guest": "Zr", "share": 0.2, "nitrogen": 0}, "what": "one cell of amorphous Ta₀.₈Zr₀.₂O₂.₄", "formula": "Ta24Zr6O72", "method": "Quenched from the melt with the learned potential PET-MAD, which also gave the vibrations, and relaxed with its cell in r²SCAN (our DFT code). The gap with vibrations is from one snapshot, so its difference from the gap at rest is noisy. A gap is at Γ. It passes over one filled level for every 20 anions, and up to as many empty ones that are spread over fewer than ten atoms. The optical permittivity is from r²SCAN in VASP.", "check_against_measurements": {"summary": "This method failed its check, against internal photoemission from one group on 12 channels and photoemission from seven groups on silicon. Between channels, a change in the insulator's conduction edge over the channel's valence edge was 0.68 eV off (root mean square), where 0.5 was allowed and predicting no change gives 0.70. A change of insulator was 0.69 eV off for electrons, against 0.64, and 0.87 for holes, against 0.92. Without silica, both were about twice as far off as predicting no change. Against internal photoemission, the conduction edges of insulators other than silica lay 0.5 eV too low on silicon, on average, and 0.5 eV too high on germanium. Barriers for holes were 0.7 eV too high on average, and Al₂O₃'s and HfO₂'s on silicon 0.9 to 2.3 eV too high. Nine of the alloy channels weren't compared, SiGe among them. The channel's gap, which the barrier for electrons subtracts, is unchecked, as are the density, the permittivity and the bonds.", "properties": {}}, "caveats": ["By our own rule, a cell is partly crystallised if its cations' strongest Bragg peak is over half a perfect crystal's. Glassy ones have 0.15 to 0.4 of it, and some lie between.", "The hybrid's gaps of these glasses can miss those of real films by about 2 eV either way. Silica's is 9.9 eV against a measured 8.9 (Afanas'ev and Stesmans, 2000)."], "quench_ps": 13.8, "partly_crystallised": false, "density_g_cm3": 6.341, "optical_permittivity_zz": 3.938, "gap_ev": {"r2scan": 4.157, "hse06": 5.232, "dielectric_dependent_pbe0": 6.036, "dielectric_dependent_pbe0_with_vibrations": 5.596}, "cations": {"Ta": {"anions_around": 5.458, "median_bond_angstrom": 1.941}, "Zr": {"anions_around": 6.0, "median_bond_angstrom": 2.104}}, "largest_force_left_ev_angstrom": 0.042, "structure_from_learned_potential": {"lattice_angstrom": [[11.824, 0.0, 0.0], [0.0, 11.824, 0.0], [0.0, 0.0, 11.824]], "sites_fractional": [["O", 0.4692, 0.8137, 0.0553], ["O", 0.2999, 0.6264, 0.9213], ["O", 0.8496, 0.6537, 0.2623], ["O", 0.4537, 0.94, 0.4858], ["Zr", 0.8422, 0.4942, 0.4987], ["O", 0.3654, 0.7199, 0.6944], ["O", 0.7501, 0.4949, 0.6371], ["O", 0.0295, 0.3003, 0.9798], ["O", 0.9795, 0.7242, 0.6164], ["Zr", 0.9787, 0.6969, 0.7867], ["Ta", 0.6501, 0.1541, 0.8199], ["Ta", 0.3288, 0.5874, 0.7758], ["O", 0.2988, 0.7986, 0.4761], ["O", 0.9782, 0.8113, 0.381], ["Ta", 0.0419, 0.083, 0.5024], ["O", 0.4715, 0.5323, 0.8046], ["O", 0.6476, 0.0016, 0.8008], ["Ta", 0.6268, 0.5155, 0.733], ["O", 0.41, 0.8871, 0.2721], ["O", 0.9749, 0.9486, 0.5574], ["O", 0.4932, 0.5903, 0.037], ["O", 0.3474, 0.101, 0.3494], ["O", 0.8122, 0.3517, 0.0276], ["O", 0.2867, 0.3357, 0.3256], ["Ta", 0.6293, 0.9156, 0.4965], ["O", 0.0715, 0.1465, 0.6396], ["Ta", 0.9911, 0.5809, 0.2307], ["Ta", 0.1717, 0.1727, 0.7733], ["O", 0.9774, 0.0751, 0.9511], ["O", 0.7665, 0.3545, 0.4515], ["O", 0.3983, 0.5524, 0.2349], ["O", 0.186, 0.0089, 0.4729], ["O", 0.1496, 0.532, 0.2754], ["O", 0.0503, 0.8125, 0.8879], ["Zr", 0.491, 0.5319, 0.37], ["Ta", 0.5989, 0.7104, 0.0497], ["O", 0.6278, 0.6696, 0.7155], ["Ta", 0.1316, 0.3961, 0.3531], ["Ta", 0.8962, 0.8147, 0.5195], ["Zr", 0.6804, 0.8281, 0.7616], ["O", 0.2997, 0.1887, 0.6911], ["O", 0.6505, 0.5703, 0.347], ["Ta", 0.9036, 0.2132, 0.9977], ["O", 0.7551, 0.8671, 0.3918], ["O", 0.6484, 0.762, 0.1949], ["Zr", 0.1908, 0.3003, 0.0569], ["Ta", 0.4325, 0.7631, 0.5507], ["Ta", 0.4132, 0.2476, 0.3614], ["Ta", 0.1193, 0.4454, 0.659], ["O", 0.406, 0.0301, 0.0898], ["O", 0.4269, 0.238, 0.5226], ["O", 0.2072, 0.9025, 0.263], ["O", 0.5722, 0.7685, 0.4333], ["O", 0.0164, 0.0266, 0.3216], ["O", 0.645, 0.7867, 0.9238], ["O", 0.2796, 0.723, 0.1302], ["O", 0.2272, 0.2258, 0.9113], ["O", 0.152, 0.0215, 0.8256], ["O", 0.0769, 0.2264, 0.3924], ["O", 0.4358, 0.6088, 0.5099], ["O", 0.2373, 0.4637, 0.0644], ["O", 0.0808, 0.3285, 0.2079], ["Ta", 0.3372, 0.5842, 0.0879], ["Ta", 0.3453, 0.8764, 0.1276], ["O", 0.1528, 0.5835, 0.7362], ["Zr", 0.7423, 0.2025, 0.5134], ["O", 0.0562, 0.7208, 0.1929], ["O", 0.5198, 0.1976, 0.2422], ["O", 0.7295, 0.6056, 0.0493], ["O", 0.2218, 0.9232, 0.0275], ["O", 0.6426, 0.0701, 0.4639], ["O", 0.5374, 0.4122, 0.6351], ["O", 0.5522, 0.8565, 0.6364], ["O", 0.3648, 0.2732, 0.0813], ["O", 0.8887, 0.1409, 0.4849], ["O", 0.9242, 0.5592, 0.8691], ["O", 0.9718, 0.4733, 0.3655], ["O", 0.5056, 0.2336, 0.7761], ["O", 0.0997, 0.3251, 0.7544], ["O", 0.703, 0.4717, 0.8649], ["Ta", 0.0842, 0.9497, 0.9561], ["Ta", 0.8217, 0.5005, 0.9772], ["O", 0.5832, 0.1727, 0.9768], ["O", 0.9486, 0.52, 0.097], ["O", 0.1726, 0.4189, 0.5091], ["O", 0.7926, 0.1851, 0.8824], ["Ta", 0.3177, 0.9488, 0.3964], ["O", 0.5153, 0.3722, 0.3778], ["Ta", 0.7181, 0.7144, 0.3328], ["Ta", 0.0392, 0.166, 0.2389], ["O", 0.0071, 0.9275, 0.11], ["Ta", 0.0534, 0.8726, 0.2491], ["O", 0.9026, 0.1736, 0.1566], ["O", 0.7576, 0.8833, 0.5995], ["O", 0.838, 0.7778, 0.7886], ["O", 0.1538, 0.139, 0.1401], ["Ta", 0.4752, 0.1676, 0.0924], ["O", 0.9748, 0.4729, 0.6079], ["O", 0.7041, 0.2043, 0.6754], ["O", 0.3061, 0.4283, 0.6999], ["Ta", 0.4211, 0.3076, 0.6667], ["O", 0.8092, 0.669, 0.4762]]}, "structure_after_r2scan": {"lattice_angstrom": [[11.53, 0.117, -0.116], [0.117, 11.728, -0.042], [-0.116, -0.042, 11.703]], "sites_fractional": [["O", 0.4517, 0.7493, 0.0631], ["O", 0.3143, 0.5993, 0.937], ["O", 0.8395, 0.6182, 0.296], ["O", 0.4618, 0.9999, 0.4593], ["Zr", 0.8362, 0.5093, 0.4598], ["O", 0.3772, 0.7083, 0.7099], ["O", 0.7348, 0.4346, 0.5924], ["O", 0.0362, 0.2718, 0.9583], ["O", 0.032, 0.7573, 0.6168], ["Zr", 0.0057, 0.72, 0.7815], ["Ta", 0.6481, 0.1516, 0.8075], ["Ta", 0.3363, 0.5744, 0.7858], ["O", 0.3243, 0.8292, 0.4991], ["O", 0.9506, 0.8261, 0.3948], ["Ta", 0.0229, 0.1091, 0.5136], ["O", 0.4892, 0.5132, 0.7945], ["O", 0.6581, 0.9937, 0.7944], ["Ta", 0.6281, 0.5074, 0.6989], ["O", 0.3995, 0.8878, 0.2765], ["O", 0.9575, 0.9725, 0.561], ["O", 0.53, 0.5487, 0.0325], ["O", 0.3327, 0.1152, 0.3356], ["O", 0.8135, 0.3691, 0.0043], ["O", 0.3218, 0.3821, 0.3698], ["Ta", 0.6241, 0.9321, 0.4808], ["O", 0.0583, 0.1566, 0.6595], ["Ta", 0.9946, 0.5731, 0.2349], ["Ta", 0.1476, 0.2144, 0.795], ["O", 0.9304, 0.0637, 0.9644], ["O", 0.7882, 0.3676, 0.3908], ["O", 0.4464, 0.5374, 0.2447], ["O", 0.1784, 0.0273, 0.4833], ["O", 0.1558, 0.5323, 0.2747], ["O", 0.0434, 0.8482, 0.8866], ["Zr", 0.4801, 0.4697, 0.3963], ["Ta", 0.6052, 0.6861, 0.0352], ["O", 0.6134, 0.6592, 0.6589], ["Ta", 0.1602, 0.395, 0.3606], ["Ta", 0.8994, 0.8223, 0.5504], ["Zr", 0.6717, 0.8282, 0.7439], ["O", 0.2749, 0.2044, 0.7022], ["O", 0.6404, 0.5628, 0.3935], ["Ta", 0.8924, 0.22, 0.9939], ["O", 0.7156, 0.8782, 0.3609], ["O", 0.6447, 0.7269, 0.1923], ["Zr", 0.2115, 0.29, 0.0569], ["Ta", 0.4423, 0.7401, 0.5621], ["Ta", 0.4835, 0.1583, 0.3919], ["Ta", 0.0976, 0.4744, 0.6597], ["O", 0.4362, 0.9666, 0.0645], ["O", 0.4235, 0.2141, 0.5391], ["O", 0.1907, 0.8957, 0.2857], ["O", 0.5603, 0.7723, 0.4397], ["O", 0.0013, 0.0418, 0.3295], ["O", 0.6245, 0.763, 0.8947], ["O", 0.2756, 0.6946, 0.1587], ["O", 0.242, 0.3056, 0.8949], ["O", 0.146, 0.0771, 0.8825], ["O", 0.0845, 0.2349, 0.3955], ["O", 0.4171, 0.5975, 0.4963], ["O", 0.2852, 0.4393, 0.0949], ["O", 0.1131, 0.3209, 0.2092], ["Ta", 0.3705, 0.5717, 0.1036], ["Ta", 0.3371, 0.8455, 0.1376], ["O", 0.1586, 0.6055, 0.7427], ["Zr", 0.7228, 0.262, 0.5007], ["O", 0.0342, 0.7243, 0.212], ["O", 0.5448, 0.13, 0.2366], ["O", 0.7656, 0.629, 0.0294], ["O", 0.2108, 0.9099, 0.0523], ["O", 0.6409, 0.0992, 0.4505], ["O", 0.5134, 0.4124, 0.6024], ["O", 0.5394, 0.8693, 0.626], ["O", 0.3591, 0.2031, 0.0816], ["O", 0.8763, 0.1818, 0.4969], ["O", 0.9583, 0.578, 0.8604], ["O", 0.9869, 0.4703, 0.3697], ["O", 0.5001, 0.2444, 0.7863], ["O", 0.0594, 0.3553, 0.7506], ["O", 0.732, 0.5033, 0.826], ["Ta", 0.0705, 0.9724, 0.9842], ["Ta", 0.8464, 0.5155, 0.9556], ["O", 0.5921, 0.1461, 0.9738], ["O", 0.9639, 0.5157, 0.0912], ["O", 0.1569, 0.4225, 0.5223], ["O", 0.7891, 0.204, 0.8635], ["Ta", 0.3003, 0.9648, 0.4012], ["O", 0.5604, 0.306, 0.3952], ["Ta", 0.6959, 0.7063, 0.3452], ["Ta", 0.033, 0.175, 0.2395], ["O", 0.984, 0.9276, 0.1233], ["Ta", 0.0309, 0.8785, 0.2675], ["O", 0.8932, 0.2051, 0.1602], ["O", 0.7464, 0.9089, 0.5884], ["O", 0.8443, 0.7768, 0.7291], ["O", 0.1245, 0.1198, 0.1231], ["Ta", 0.4888, 0.1108, 0.087], ["O", 0.9577, 0.526, 0.6016], ["O", 0.6799, 0.2038, 0.662], ["O", 0.2941, 0.434, 0.7025], ["Ta", 0.4064, 0.3026, 0.67], ["O", 0.7995, 0.6966, 0.493]]}, "run_times": ["r²SCAN and HSE06 on the channel's crystal in our DFT code (8 atoms): 49 s on 16 vCPUs (AMD EPYC).", "melt, quench and vibrations of the glass with PET-MAD, 6 runs (102 atoms): 1,715 to 2,335 s each on 4 vCPUs (AMD EPYC).", "r²SCAN relaxation of the glass in our DFT code, 6 runs (102 atoms): 155 to 706 s each on 16 vCPUs (AMD EPYC, Intel Xeon).", "levels of the glass in our DFT code, once with HSE06 and twice with dielectric-dependent PBE0, 6 runs (102 atoms): 249 to 494 s each on 16 vCPUs (AMD EPYC, Intel Xeon).", "melt and quench of the insulator on the channel with PET-MAD, 10 runs (219 atoms): 497 to 1,526 s each on 16 vCPUs (AMD EPYC, Intel Xeon).", "r²SCAN relaxation of the stack in our DFT code, 10 runs (219 atoms): 157 to 422 s each on 16 vCPUs (AMD EPYC, Intel Xeon)."]}